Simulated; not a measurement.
{"material": "amorphous Ta₃₆Bi₁₄Te₅₀ oxide", "nominal_atomic_percent": {"Bi": 4.5, "O": 67.85, "Ta": 11.58, "Te": 16.08}, "how_its_cells_were_made": "The learned potential PET-MAD-S 1.6 cooled 6 melts of about 100 atoms (starting temperature 3700 to 4200 K) at 80 to 92 K/ps, with its pressure corrected to DFT's, to 45% of their starting temperature, and then to 300 K in a few ps. VASP, in r²SCAN+rVV10 without spin, then relaxed each glass's atoms and volume at 0 K. Springs kept the hot anions from pairing. So fast a quench leaves more disorder than a real glass has, and the composition may really crystallise or unmix.", "cells": 6, "density": {"method": "The volume that VASP's r²SCAN+rVV10 gave after the learned potential's quench.", "known_error": "It was 4% from the measured density (root mean square) in 45 oxide glasses and dense films.", "g_per_cm3": 6.79}, "thermal_conductivity": {"method": "Calculated by the harmonic theory of Allen and Feldman, in r²SCAN+rVV10 without spin, by our plane-wave PAW DFT code. That relaxed each cell's atoms again at its volume, to 0.003 eV/Å, and found its force constants by perturbation theory, at 500 eV and Γ. They were interpolated to 4×4×4 wavevectors, with the long-ranged forces of the Born charges. A mode's diffusivity sums its couplings to the others by the heat flux, and we gave that sum's delta function a Gaussian's standard deviation of 0.95 to 0.99 meV, which is four spacings of the lower half of the modes. The modes have Bose–Einstein statistics, and the structure is frozen at every temperature. Anharmonicity, the long free paths of sound waves, any electrons' heat and a film's interfaces are left out.", "known_error": "It usually reads low, and it failed its check on films. For about 55 bulk oxide glasses at room temperature, it gave a median 0.8 of the measured value, and 0.65 to 1.1 for eight in ten. About a quarter of those were measured as diffusivities, which we multiplied by our own heat capacities. For 19 oxide and nitride films the median was 0.8 too, but that range was 0.5 to 1.6, and it predicted the changes between one laboratory's films no better than assuming none. In–Zn and In–Ga–Zn oxides read 0.45 to 0.75, and no oxide of Hf or Zr could be checked. Other temperatures are nearly unchecked, and the cold values can be much lower still, as Si₃N₄'s was at 100 K.", "numerical_tests": "In tests on three to fourteen oxide cells each, other k-points, a higher cutoff or HSE06 moved the value at 300 K by under 2%. Twice the atoms moved Al₂O₃'s by 2%, and SiO₂'s by −1 ± 8%. VASP's force constants, with our own sum, agreed within 3% in two cells.", "at_300_k_w_per_m_k": 0.566, "its_standard_error_over_the_cells": 0.01, "by_cell_at_300_k_w_per_m_k": {"1": 0.56, "2": 0.59, "3": 0.569, "4": 0.579, "5": 0.58, "6": 0.516}, "thermal_diffusivity_at_300_k_mm2_per_s": 0.267, "by_temperature_w_per_m_k": {"100 K": 0.306, "150 K": 0.405, "200 K": 0.476, "250 K": 0.528, "300 K": 0.566, "400 K": 0.614, "500 K": 0.641, "600 K": 0.658}}, "minimum_thermal_conductivity": {"method": "Cahill and Pohl's formula, for comparison, with the speeds of sound from Voigt's averages of VASP's r²SCAN+rVV10 elastic constants. For those a learned potential proposed how the ions follow a strain.", "known_error": "For about 75 oxides and nitrides, the value at 300 K was a median 1.0 times the measured one, and 0.7 to 1.6 for eight in ten. Such cells' Young's moduli average about a fifth under the measured ones, so the speeds are probably a tenth low.", "longitudinal_and_transverse_speeds_km_per_s": [3.36, 1.91], "at_300_k_w_per_m_k": 0.62, "at_high_temperature_w_per_m_k": 0.66}, "thermodynamics": {"method": "Our harmonic sums over the same r²SCAN+rVV10 modes of our DFT code, at constant volume.", "known_error": "They weren't checked against measurements. They leave out anharmonicity, expansion, the glass transition and the configurational entropy.", "heat_capacity_j_per_g_k": {"100 K": 0.15, "150 K": 0.21, "200 K": 0.255, "250 K": 0.288, "300 K": 0.312, "400 K": 0.344, "500 K": 0.363, "600 K": 0.374}, "vibrational_entropy_at_300_k_j_per_k_and_mole_of_atoms": 23.2, "zero_point_energy_mev_per_atom": 64.1}, "vibrations": {"method": "Our sums over the same harmonic r²SCAN+rVV10 modes and Allen–Feldman diffusivities of our DFT code, with the cells pooled. A participation ratio is 1 where all atoms share a mode's energy equally.", "known_error": "They weren't checked against measurements. In four cells of various glasses, VASP's wavenumbers agreed within about 5 cm⁻¹ (root mean square). So small a cell describes the lowest band poorly, and overstates a localised mode's participation ratio.", "columns": ["per cent of the modes", "their mean diffusivity in mm²/s", "per cent of the conductivity at 300 K", "their mean participation ratio at Γ", "per cent of the infrared intensity at Γ, by the Born charges of every cell"], "by_wavenumber_per_cm": {"0 to 50": [4.6, 0.481, 10.7, 0.24, 0.3], "50 to 100": [10.6, 0.327, 16.6, 0.26, 1.7], "100 to 150": [10.0, 0.272, 12.8, 0.35, 3.3], "150 to 200": [9.7, 0.234, 10.4, 0.38, 4.3], "200 to 250": [8.7, 0.237, 9.1, 0.38, 7.2], "250 to 300": [7.8, 0.276, 9.0, 0.35, 9.6], "300 to 350": [6.8, 0.278, 7.6, 0.33, 8.2], "350 to 400": [6.4, 0.247, 5.9, 0.3, 6.4], "400 to 450": [5.9, 0.193, 3.9, 0.22, 5.8], "450 to 500": [4.0, 0.176, 2.3, 0.16, 5.3], "500 to 550": [3.5, 0.162, 1.7, 0.14, 7.9], "550 to 600": [3.5, 0.187, 1.8, 0.13, 8.8], "600 to 650": [4.3, 0.239, 2.5, 0.2, 13.2], "650 to 700": [4.2, 0.23, 2.1, 0.2, 7.7], "700 to 750": [2.6, 0.31, 1.5, 0.17, 3.9], "750 to 800": [2.8, 0.281, 1.3, 0.17, 3.2], "800 to 850": [2.1, 0.211, 0.7, 0.14, 1.3], "850 to 900": [1.5, 0.091, 0.2, 0.11, 0.9], "900 to 950": [1.0, 0.047, 0.1, 0.07, 0.8], "950 to 1000": [0.2, 0.007, 0.0, 0.06, 0.1]}}, "dielectric_response": {"method": "Perturbation theory in r²SCAN+rVV10 by our DFT code, on a shifted 2×2×2 mesh, with the ions' part from the harmonic modes at Γ. One soft mode can dominate that part in a cell, so these are medians over every cell.", "known_error": "These weren't themselves checked against measurements. In 356 oxide cells both constants were a median 2% above those of a method in VASP, whose static constant erred by about 25% against measured oxides. That one was 1.6 to 1.8 times too high for five of nine films with much La or Zr, and only 0.4 to 0.6 of the four highest measured constants, those of Nb₂O₅, SrTa₂O₆, LaLuO₃ and a bismuth borate.", "electronic_dielectric_constant": 4.64, "static_dielectric_constant": 25.4, "mean_born_charges_e": {"Bi": 4.57, "O": -2.44, "Ta": 6.4, "Te": 4.38}}, "run_times": ["r²SCAN+rVV10 relaxation, perturbation theory with a field and Allen–Feldman sums in our DFT code, 6 runs (99 to 100 atoms): 608 to 738 s each on 16 vCPUs (AMD EPYC)."]}